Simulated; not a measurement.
{"formula": "Sc4RuAu3", "space_group": "P4/mmm", "property": "Mössbauer parameters", "of": {"nucleus": "99Ru"}, "method": {"name": "r²SCAN", "program": "dft", "known_error": "In our tests its isomer shifts missed 11 measured ones by 0.06 mm/s on average, of a range of 1.9."}, "notes": ["The parameters are for atoms at rest. Velocities are for the γ ray of 89.4 keV. The coupling is eQVzz, for the excited level's tabulated quadrupole moment Q of +231 mb (Stone, IAEA, INDC(NDS)-0833, 2021).", "The isomer shift is against Ru metal, from the density at the nucleus by a straight line that is fitted to the measured shifts of 11 sites. Four of those are complex ions, which we calculated in salts of our own choice. We haven't compared this nucleus's calculated couplings with measured ones.", "Spin–orbit coupling is left out, which can move the gradients at and beside Au. In our tests it moved some heavy elements' by next to nothing, and Bi's in Bi₂Se₃ by over half."], "values": {"sites": {"Ru": {"isomer_shift_mm_per_s": -0.12, "quadrupole_coupling_mm_per_s": 0.39, "Vzz_1e21_V_per_m2": 5.04, "asymmetry": 0, "Vzz_axis": "along c"}}}, "structure": {"cell": {"a": 3.316, "c": 13.493}, "sites": [["Sc", "2g", 0, 0, 0.1124], ["Sc", "2g", 0, 0, 0.3707], ["Ru", "1c", 0.5, 0.5, 0], ["Au", "1d", 0.5, 0.5, 0.5], ["Au", "2h", 0.5, 0.5, 0.2432]], "relaxed_in": "r²SCAN", "starting_structure": "a calculated one from the Alexandria database"}, "ground_state": {"method": "r²SCAN", "program": "dft", "energy_above_hull_meV_per_atom": 8, "magnetic_order": "none"}, "notes_on_the_results": {"notes": ["By Löwdin's projections, Ru's d orbitals hold 7.58 electrons, and dxy + dx²−y² − (dxz + dyz)/2 − dz² is −0.08, with z along the axis of Vzz. These counts move charge from anions to cations, so they compare only between sites with like neighbours, and to about 0.03 electron. A positive imbalance makes Vzz more positive, but uneven p orbitals, which aren't counted, often outweigh it."]}, "run_times": {"this_property": ["r²SCAN single point with electric field gradients (8 atoms, 2,592 k-points): 14 s on 16 vCPUs (AMD EPYC).", "r²SCAN single point with electric field gradients (8 atoms, 1,350 k-points): 39 s on 4 vCPUs (AMD EPYC).", "r²SCAN single point (8 atoms, 576 k-points): 24 s on 4 vCPUs (AMD EPYC).", "Together these used 7.9 vCPU-minutes."]}}